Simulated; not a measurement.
{"formula": "Ca3Pa2ZrN6", "space_group": "C2/m", "property": "plasma frequency and Fermi velocity", "method": {"name": "r²SCAN", "program": "The DFT code and BoltzTraP2 26.3.1", "known_error": "In our tests on 28 metals, its plasma frequencies missed the measured ones by 13% in the median and were mostly too high, most of all in the magnets Fe and FeSn, at 1.7 and 2.6 times the measured."}, "notes": ["BoltzTraP2 interpolated the bands from 880 irreducible k-points. The sums over the Fermi surface are at 300 K, without spin–orbit coupling. The plasma frequency is Drude's, unscreened. All electrons are taken to have one mean free path λ, which isn't calculated. Correlations that make electrons heavier are left out.", "In reality an actinide's 5f bands are much changed by spin–orbit coupling and by correlation, which are left out, so these figures are only a rough guide wherever those bands reach the Fermi level.", "The remaining notes are on the crystal's structure and ground state.", "Few compounds of Pa have been made, so a missing competing phase is likelier than usual.", "DFT can miss strong correlation in the 5f bands of protactinium, so the real states at the Fermi level may be quite different."], "values": {"plasma_frequency_eV": 2.59, "rms_fermi_velocity_1e5_m_per_s": 2.77, "resistivity_times_mean_free_path_1e-16_ohm_m2": 22.2, "lowest_plasma_frequency_eV": 2.06, "highest_plasma_frequency_eV": 3.26, "resistivity_times_mean_free_path_along_best_axis_1e-16_ohm_m2": 15.5, "resistivity_times_mean_free_path_along_worst_axis_1e-16_ohm_m2": 32.5}, "structure": {"cell": {"a": 5.993, "b": 10.382, "c": 5.99, "beta": 109.38}, "sites": [["Ca", "2a", 0, 0, 0], ["Ca", "4g", 0, 0.3362, 0], ["Pa", "4h", 0, 0.1668, 0.5], ["Zr", "2d", 0, 0.5, 0.5], ["N", "4i", 0.2414, 0, 0.7173], ["N", "8j", 0.2375, 0.3344, 0.7157]], "relaxed_in": "r²SCAN", "starting_structure": "a calculated one from the Alexandria database"}, "ground_state": {"method": "r²SCAN", "program": "dft", "energy_above_hull_meV_per_atom": 40, "magnetic_order": "none"}, "notes_on_the_results": {"notes": ["The plasma frequency is 3.26 eV at 3° from the normal to the ab plane, 2.28 at 3° from a and 2.06 along b, with a root mean square of 2.59. On their own k-mesh, these sums have 0.49 states per eV and atom at the Fermi level.", "The resistivity times λ is 15.5 × 10⁻¹⁶ Ω m² normal to the ab plane, 25.3 along a and 32.5 along b, with a harmonic mean of 22.2."]}, "run_times": {"this_property": ["r²SCAN single point with band energies, 5 runs (12 atoms, 294 k-points): from 22 s (bands at 366 k-points) to 38 s (bands at 150 k-points) on 16 vCPUs (Intel Xeon), summing to 2.4 min.", "BoltzTraP2, band interpolation and Boltzmann transport, 3 runs (12 atoms, 3 bands): from 3 s (150 irreducible k-points) to 4 s (880 irreducible k-points) on 4 vCPUs (AMD EPYC), summing to 10 s.", "Together these used 38 vCPU-minutes."]}}